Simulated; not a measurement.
{"formula": "Ba3Ca2Au4", "space_group": "C2/m", "property": "relaxed structure and formation energy", "method": {"name": "r²SCAN", "program": "dft", "known_error": "On alloys and other crystals with few anions or none in our tests, it missed measured formation enthalpies by 0.05 eV per atom and volumes by 1.5% on average. Its competing phases and elements may have used any of our builds. Put on one zero, their energies agreed within 0.13 meV per atom in nine of ten, but about one magnetic run in fifty ended in another state."}, "notes": ["A learned potential took the relaxation's first steps, and DFT finished it. No distortion of lower symmetry was looked for, except any that an order of spins or orbitals brings, so the crystal may be unstable against one.", "The values with spin–orbit coupling rest on a further run, with no atom moved. All the others leave it out.", "The hull is built from a list of measured and predicted phases of these elements, in the same method. Most of those were relaxed by a learned potential and then loosely by DFT, which in a few left the potential's cell as it was.", "In our tests the cohesive energies of 22 transition metals missed by 0.4 eV per atom on average, and a compound carries its elements' errors in proportion.", "The states at the Fermi level are averaged over about 0.1 eV.", "A label such as Ba1 counts that element's sites, in the structure's order.", "The formation energy is relative to bcc Ba, fcc Ca and fcc Au.", "Our list of phases has no other structure of this formula, so none was compared."], "values": {"formation_energy_eV_per_atom": -0.686, "energy_above_hull_meV_per_atom": 74, "cohesive_energy_eV_per_atom": 3.35, "band_gap_eV": 0.0, "states_at_fermi_level_per_eV_per_atom": 0.81, "unenhanced_sommerfeld_coefficient_mJ_per_K2_per_mol_of_atoms": 1.91, "density_g_per_cm3": 7.19, "volume_Å3_per_atom": 32.86, "magnetic_order": "none", "formation_energy_with_spin_orbit_eV_per_atom": -0.686, "band_gap_with_spin_orbit_eV": 0.0, "states_at_fermi_level_with_spin_orbit_per_eV_per_atom": 0.79, "dimensions_of_bonding": 3, "is_polar": false, "nearest_neighbours_Å": {"Ca–Au": 3.01, "Ba–Au": 3.32}, "neighbours": {"Ba1": "6 Au (4 at 3.49 and 2 at 4.18 Å) and 4 Ca at 4.09 Å", "Ba2": "7 Au at 3.32 to 3.53 Å and 3 Ca (2 at 3.90 and 1 at 3.92 Å)", "Ca": "4 Au (2 at 3.01, 1 at 3.04 and 1 at 3.05 Å), 2 Ca at 3.64 Å and 5 Ba (2 at 3.90, 1 at 3.92 and 2 at 4.09 Å)", "Au1": "3 Ca (2 at 3.01 and 1 at 3.04 Å), 1 Au at 3.07 Å and 5 Ba (2 at 3.42, 2 at 3.53 and 1 at 4.18 Å)", "Au2": "1 Ca at 3.05 Å, 2 Au at 3.22 Å and 5 Ba (1 at 3.32, 2 at 3.36 and 2 at 3.49 Å)"}, "lowest_mixture_of_other_formulas": [{"formula": "Ba2Ca3Au4", "space_group": "P2_1/c", "share_of_atoms": 0.667, "formation_energy_eV_per_atom": -0.783, "structure_is_from": "Alexandria"}, {"formula": "Ba3Au2", "space_group": "R-3", "share_of_atoms": 0.185, "formation_energy_eV_per_atom": -0.657, "structure_is_from": "the Materials Project"}, {"formula": "BaAu", "space_group": "Pnma", "share_of_atoms": 0.148, "formation_energy_eV_per_atom": -0.789, "structure_is_from": "the Materials Project"}], "energy_above_that_mixture_meV_per_atom": 74}, "structure": {"cell": {"a": 13.944, "b": 4.555, "c": 10.339, "beta": 115.78}, "sites": [["Ba", "2a", 0, 0, 0], ["Ba", "4i", 0.3832, 0, 0.283], ["Ca", "4i", 0.3179, 0, 0.6498], ["Au", "4i", 0.0833, 0, 0.44], ["Au", "4i", 0.2929, 0, 0.9282]], "relaxed_in": "r²SCAN", "before_relaxation": {"source": "a calculated one from the Alexandria database", "space_group": "C2/m", "cell": {"a": 14.129, "b": 4.597, "c": 10.381, "beta": 115.77}, "sites": [["Ba", "2a", 0, 0, 0], ["Ba", "4i", 0.3825, 0, 0.2838], ["Ca", "4i", 0.3188, 0, 0.6505], ["Au", "4i", 0.0839, 0, 0.4388], ["Au", "4i", 0.2937, 0, 0.9276]]}}, "notes_on_the_results": {"notes": ["No lower state came from starting with parallel spins. The first, coarse run had moments, which died in the relaxation."]}, "run_times": {"relaxation_and_ground_state": ["The learned potential PET-MAD, first guess at the structure, which DFT may not use (9 atoms): 12 s on 4 vCPUs (Intel Xeon).", "r²SCAN single point, 2 runs (9 atoms): 13 s (120 k-points, light settings) and 17 s (36 k-points, spin-polarised) on 4 vCPUs (AMD EPYC).", "r²SCAN single point, 3 runs (9 atoms): from 10 s (120 k-points, spin-polarised, light settings) to 12 s (300 k-points) on 16 vCPUs (AMD EPYC), summing to 33 s.", "r²SCAN relaxation, 2 runs (9 atoms, 144 k-points, spin-polarised, 6 steps): 42 to 44 s each on 16 vCPUs (AMD EPYC).", "r²SCAN single point with band energies (9 atoms, 144 k-points, bands at 232 k-points): 19 s on 16 vCPUs (AMD EPYC).", "r²SCAN single point with density of states (9 atoms, 81 k-points, 648-point k-mesh for the density of states): 10 s on 16 vCPUs (AMD EPYC).", "r²SCAN+SOC single point with density of states (9 atoms, 81 k-points, 648-point k-mesh for the density of states): 58 s on 16 vCPUs (AMD EPYC).", "Together these used 58 vCPU-minutes."]}}